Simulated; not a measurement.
{"subject": "A step of wet etching: the Ge–Si bond of Ge(SiH₃)F₂–SiH₃, attacked in water by HF, with 3 further water molecules", "context": "The cluster is a free molecule that stands for one site of SiGe, with no lattice to hold it. The etchant is met in dilute HF. Clusters and etchants are crossed systematically, so this needn't be a workable etch, and one step's rate isn't a film's etch rate.", "cluster_smiles": "[F][Ge:1]([F])([SiH3])[SiH3:2]", "etchant_smiles": "[FH:3]", "numbered_atoms": "1 is the centre, 2 leaves it, and 3 or an atom like it attacks. Protons on N, O, S and halogens are free to move, so the names are of the starting forms.", "total_charge": 0, "method": {"search": "A learned potential (OrbMol-v2), with a correction for the solvent that we fitted to DFT, searched at random for the complexes, intermediates and saddles, with protons passing directly or by way of the other molecules. It kept only paths on which the named etchant breaks the named bond, though a water may bind the centre too, and which leave the cluster's other bonds whole. So an attack by another of the molecules, on another bond or on a capping group may be faster. Most of that search ran on a quicker network that we taught to copy the potential, which then refined the lowest. All structures are closed shells, so no path by way of radicals, or of the solid's own electrons and holes, was searched.", "structures_and_vibrations": "B3LYP-D4 in PySCF, in a C-PCM continuum of water with SMD's radii (but at least 2 Å for metals), then converged the lowest candidates, followed each saddle downhill to both its ends by relaxations in short steps, and gave the vibrations, by differences of its forces. Its basis is def2-SVP on H to F, and def2-TZVP on heavier atoms without the main groups' f functions, with diffuse functions on N, chalcogens and halogens. Every structure, vibration and energy here is from DFT or beyond. ", "energies": "Final energies are single points by PySCF, in the def2-TZVPD basis with density fitting, in SMD's continuum of water at 25 °C, with SMD18's radii for Br and I and at least 2 Å for each metal. Elements past Kr have def2's scalar-relativistic core potentials, and there is no other relativity, no spin–orbit coupling and no counterpoise correction. The second continuum is C-PCM, with 1.2 times the van der Waals radii (1.32 Å for H, and at least 2.4 Å for metals) and no surface tensions. The values in a vacuum are on the same structures. There most ions with two or more negative charges don't bind their last electrons, which only the basis holds in. CCSD(T) is a composite estimate of its basis limit in a vacuum, with ωB97M-V's solvation energy added: Hartree–Fock in quadruple zeta, MP2's correlation extrapolated from triple and quadruple zeta (both by PySCF), and Psi4's DLPNO-CCSD(T) less its local MP2 in triple zeta, with its normal cut-offs, but for a tight one on pairs and looser ones on triples. The bases are jun-cc-pV(n+d)Z for H, B to F and Al to Cl, cc-pwCVnZ for the d block, and aug-cc-pwCVnZ less its highest diffuse shell for the heavier p block, with core potentials from Cu on. The d block's outer cores and the heavier p block's d shells are correlated, and other cores are frozen. On 14 small reactions of ours, the local approximation was 0.014 eV (0.6% of their mean size) from canonical CCSD(T) on average, and at most 0.04 eV (3%), and bound every complex a little too weakly.", "charges_and_bond_orders": "Charges, Wiberg's bond orders (both in intrinsic atomic orbitals) and frontier levels are ωB97M-V's in SMD. Atoms are numbered by their lines in that point's own structure, and angles are in degrees.", "free_energies": "A free energy adds to each method's energy the zero-point and thermal terms of a rigid rotor and harmonic oscillator, with Grimme's free-rotor entropy for soft modes, at 1 mol/L. Each state is the lowest arrangement that was found for it, with no symmetry number or entropy of conformers, so values are for one bond. Changes of conformer and of hydrogen bonds, the moves of protons away from an intermediate's centre or within the reactants' and products' complexes, and a metal's uptake of water are all taken to be fast.", "barriers_and_rates": "The barrier is the largest rise in free energy along the path, from the separate reactants, their complex, or any intermediate that is reached before that rise's top. B3LYP-D4, with estimated thermal terms, judges which minima off the path are so reached. But where such a minimum seemed deep enough to raise the barrier, and its way in lay within about 30 kJ/mol of that top, ωB97M-V at 25 °C settles it for all methods. Every method's barrier is along the path that is lowest by ωB97M-V, which needn't be its own lowest. Rates are Eyring's, with no tunnelling or recrossing. The continuum is that of pure water at 25 °C at every temperature, which is a rough stand-in for a hot or concentrated bath, and its own entropy is counted in the energy. Bringing molecules together costs a gas's entropy here, so a barrier from the separate reactants probably grows too fast with temperature, by roughly 15 kJ/mol in 100 K, and these rates give no reliable activation energy."}, "known_errors": "These calculations missed their check against measurements, in every method. On 31 measured rates of molecules in water, ωB97M-V's barriers are 13 kJ/mol (17%) off on average, which is over a hundredfold in rate. It orders 49 of 53 clearly different pairs of molecules' rates rightly, but its differences are about as far off as the measured ones are large. Against 19 etch rates of Si, Ge and their compounds, each taken as one site's barrier, it's 27 kJ/mol (30%) off, and orders only 16 of 21 clear pairs rightly, so it doesn't predict selectivities. Its 22 activation energies are 30 kJ/mol (51%) too low on average. No molecule tested an oxidation, fluoride's attack on Si, or any bond of Si or Ge but Si–O, and nothing tested HfO₂, ZrO₂, a low-k film or any III–V compound but AlN. For bonds of Ge, ωB97M-V rightly makes SiGe slower than Si in TMAH, but with a barrier 40 kJ/mol (46%) too high. That of Ge in H₂O₂ is 57 (83%) too high, which wrongly makes it slower than Si there, though it really etches far faster. In our own tests, three new searches in place of the one, with an earlier and less thorough way of following them up, moved 102 barriers by 4 kJ/mol (6%) on average, 13 of them by over 10, and by at most 26. Converging and vibrating the structures again in a triple-zeta basis on every atom moved 21 smaller cases' barriers by 1.2 kJ/mol (1.4%) on average, and by at most 4. The forces leave out the grid's response. Adding it, on a finer grid, moved 34 structures' free energies by 0.3 kJ/mol on average (0.4% of a typical barrier), and by at most 3.", "separate_reactants": {"about": "The zero of every level is the cluster alone at 1 mol/L, and the etchant together with its waters at 1 mol/L, each in the continuum.", "cluster": {"centre": "Ge2", "centre's_charge": 0.97, "centre's_neighbours": [{"atoms": "Ge2–Si5", "group": "SiH₃, which leaves", "length_ang": 2.411, "bond_order": 0.93, "charge": 0.45}, {"atoms": "Ge2–F1", "group": "F", "length_ang": 1.804, "bond_order": 0.61, "charge": -0.59, "hydrogen_bonds_accepted": 0, "angle_from_the_leaving_atom": 105}, {"atoms": "Ge2–F3", "group": "F", "length_ang": 1.803, "bond_order": 0.61, "charge": -0.59, "hydrogen_bonds_accepted": 0, "angle_from_the_leaving_atom": 105}, {"atoms": "Ge2–Si4", "group": "SiH₃", "length_ang": 2.412, "bond_order": 0.93, "charge": 0.45, "angle_from_the_leaving_atom": 132}], "highest_filled_eV": -9.785, "lowest_empty_eV": 0.693}, "etchant_with_its_waters": {"molecules": "HF + 3 H₂O", "highest_filled_eV": -11.694}}, "mechanism": "direct: no adduct of the new group was found to lie on the path", "lowest_path_found": [{"point": "the reactants' complex", "molecules": "GeSi₂H₆F₂ + HF + 3 H₂O", "free_energy_at_25_C_kJ_per_mol": {"ωB97M-V": 16.8, "PBE0-D3(BJ)": 24.5, "r²SCAN-D4": 19.2, "LC-ωPBE-D3(BJ)": 19.1, "ωB97M-V in C-PCM": 16.5}, "energy_without_thermal_terms_by_ωB97M-V_kJ_per_mol": -35.6, "centre": "Ge2", "centre's_charge": 0.94, "centre's_neighbours": [{"atoms": "Ge2–Si5", "group": "SiH₃, which leaves", "length_ang": 2.401, "bond_order": 0.94, "charge": 0.45}, {"atoms": "Ge2–F1", "group": "F", "length_ang": 1.82, "bond_order": 0.58, "charge": -0.61, "hydrogen_bonds_accepted": 0, "angle_from_the_leaving_atom": 105}, {"atoms": "Ge2–F3", "group": "F", "length_ang": 1.817, "bond_order": 0.58, "charge": -0.61, "hydrogen_bonds_accepted": 0, "angle_from_the_leaving_atom": 106}, {"atoms": "Ge2–Si4", "group": "SiH₃", "length_ang": 2.401, "bond_order": 0.94, "charge": 0.45, "angle_from_the_leaving_atom": 134}]}, {"point": "saddle 1", "what": "Between the two ends of its descents, Ge2–F6 forms, Ge2–Si5 breaks, H17 moves from O7 to Si5, H19 moves from O9 to O7 and H21 moves from F6 to O9.", "unstable_mode_per_cm": "440i", "that_mode_mostly_changes": ["Si5–H17", "O7–H17"], "free_energy_at_25_C_kJ_per_mol": {"ωB97M-V": 161.0, "PBE0-D3(BJ)": 164.2, "r²SCAN-D4": 151.1, "LC-ωPBE-D3(BJ)": 173.2, "ωB97M-V in C-PCM": 168.4}, "energy_without_thermal_terms_by_ωB97M-V_kJ_per_mol": 115.3, "centre": "Ge2", "centre's_charge": 1.41, "centre's_neighbours": [{"atoms": "Ge2–Si5", "group": "SiH₃, which leaves", "length_ang": 3.36, "bond_order": 0.13, "charge": -0.11}, {"atoms": "Ge2–F1", "group": "F", "length_ang": 1.792, "bond_order": 0.6, "charge": -0.59, "hydrogen_bonds_accepted": 0, "angle_from_the_leaving_atom": 168}, {"atoms": "Ge2–F3", "group": "F", "length_ang": 1.773, "bond_order": 0.63, "charge": -0.57, "hydrogen_bonds_accepted": 0, "angle_from_the_leaving_atom": 71}, {"atoms": "Ge2–Si4", "group": "SiH₃", "length_ang": 2.405, "bond_order": 0.89, "charge": 0.5, "angle_from_the_leaving_atom": 80}, {"atoms": "Ge2–F6", "group": "F", "length_ang": 1.773, "bond_order": 0.62, "charge": -0.56, "hydrogen_bonds_accepted": 1, "angle_from_the_leaving_atom": 88}], "other_changing_bonds": [{"atoms": "Si5–H17", "length_ang": 2.005, "bond_order": 0.38}, {"atoms": "O7–H17", "length_ang": 1.126, "bond_order": 0.51}]}, {"point": "the products' complex", "molecules": "GeSiH₅OF₃ + SiH₄ + 2 H₂O", "free_energy_at_25_C_kJ_per_mol": {"ωB97M-V": -12.9, "PBE0-D3(BJ)": 10.2, "r²SCAN-D4": -7.8, "LC-ωPBE-D3(BJ)": -1.8, "ωB97M-V in C-PCM": -9.4}, "energy_without_thermal_terms_by_ωB97M-V_kJ_per_mol": -61.2, "centre": "Ge2", "centre's_charge": 1.44, "centre's_neighbours": [{"atoms": "Ge2–Si5", "group": "SiH₄, which leaves", "length_ang": 4.163, "bond_order": 0, "charge": 0.58}, {"atoms": "Ge2–F1", "group": "F", "length_ang": 1.776, "bond_order": 0.62, "charge": -0.58, "hydrogen_bonds_accepted": 0}, {"atoms": "Ge2–F3", "group": "F", "length_ang": 1.827, "bond_order": 0.54, "charge": -0.62, "hydrogen_bonds_accepted": 0}, {"atoms": "Ge2–Si4", "group": "SiH₃", "length_ang": 2.398, "bond_order": 0.9, "charge": 0.45}, {"atoms": "Ge2–F6", "group": "F", "length_ang": 1.79, "bond_order": 0.59, "charge": -0.56, "hydrogen_bonds_accepted": 1}, {"atoms": "Ge2–O9", "group": "OH₂", "length_ang": 2.168, "bond_order": 0.32, "charge": -0.72, "hydrogen_bonds_accepted": 0}]}], "barrier": {"at_25_C_kJ_per_mol": {"ωB97M-V": 161.0, "PBE0-D3(BJ)": 164.2, "r²SCAN-D4": 151.1, "LC-ωPBE-D3(BJ)": 173.2, "ωB97M-V in C-PCM": 168.4}, "range_over_the_methods_kJ_per_mol": 22.1, "that_range_as_percent_of_ωB97M-V's_barrier": 14, "by_ωB97M-V_it_runs": "from the separate reactants to saddle 1", "its_parts_by_ωB97M-V_kJ_per_mol": {"energy_in_a_vacuum": 149.3, "the_continuum": -34.0, "zero_point_energy": -4.3, "thermal_enthalpy": 2.0, "minus_T_times_entropy": 48.1}, "the_same_rise_by_the_structures'_B3LYP-D4_kJ_per_mol": 182.1}, "rates": [{"celsius": 25, "barrier_by_ωB97M-V_kJ_per_mol": 161.0, "log10_of_the_rate_per_second_with_1_mol_per_L_of_etchant": {"ωB97M-V": -15.4, "PBE0-D3(BJ)": -16.0, "r²SCAN-D4": -13.7, "LC-ωPBE-D3(BJ)": -17.5, "ωB97M-V in C-PCM": -16.7}, "log10_of_the_dilute_rate_constant_from_the_separate_reactants_by_ωB97M-V_L_per_mol_s": -15.4}, {"celsius": 80, "barrier_by_ωB97M-V_kJ_per_mol": 170.2, "log10_of_the_rate_per_second_with_1_mol_per_L_of_etchant": {"ωB97M-V": -12.3, "PBE0-D3(BJ)": -12.8, "r²SCAN-D4": -10.8, "LC-ωPBE-D3(BJ)": -14.1, "ωB97M-V in C-PCM": -13.4}}], "other_minima": [{"point": "intermediate 1", "what": "an adduct", "molecules": "GeSi₂H₆F₃⁻ + H₃O⁺ + 2 H₂O", "free_energy_at_25_C_kJ_per_mol": {"ωB97M-V": 20.6, "PBE0-D3(BJ)": 23.7, "r²SCAN-D4": 16.1, "LC-ωPBE-D3(BJ)": 22.3, "ωB97M-V in C-PCM": 28.3}, "energy_without_thermal_terms_by_ωB97M-V_kJ_per_mol": -34.0, "centre": "Ge2", "centre's_charge": 0.96, "centre's_neighbours": [{"atoms": "Ge2–Si5", "group": "SiH₃, which leaves", "length_ang": 2.396, "bond_order": 0.94, "charge": 0.43}, {"atoms": "Ge2–F1", "group": "F", "length_ang": 1.829, "bond_order": 0.56, "charge": -0.57, "hydrogen_bonds_accepted": 1, "angle_from_the_leaving_atom": 110}, {"atoms": "Ge2–F3", "group": "F", "length_ang": 1.879, "bond_order": 0.49, "charge": -0.66, "hydrogen_bonds_accepted": 0, "angle_from_the_leaving_atom": 98}, {"atoms": "Ge2–Si4", "group": "SiH₃", "length_ang": 2.393, "bond_order": 0.94, "charge": 0.45, "angle_from_the_leaving_atom": 136}, {"atoms": "Ge2–F6", "group": "F", "length_ang": 2.138, "bond_order": 0.27, "charge": -0.64, "hydrogen_bonds_accepted": 1, "angle_from_the_leaving_atom": 84}], "imaginary_modes_counted_as_real_per_cm": ["17i"]}], "net_reaction": {"about": "That bond's reaction with the neutral reagent, between separate molecules in the continuum with no explicit water, each at 1 mol/L but for water, which is pure. Against eight measured equilibria, ωB97M-V's net reactions are 28 kJ/mol (109%) too favourable for the four in which HF replaces a borate's OH, and 6 (47%) off on average for the rest. Against the NBS tables (Wagman et al., J. Phys. Chem. Ref. Data 11, Suppl. 2, 1982), ωB97M-V in SMD hydrates a lone HF 14 kJ/mol (43%) too weakly, and a water 4 kJ/mol (16%) too strongly, which by itself makes the side with HF too high.", "smiles": "F + [F][Ge]([F])([SiH3])[SiH3] >> [F][Ge]([F])([F])[SiH3] + [SiH4]", "free_energy_at_25_C_kJ_per_mol": {"ωB97M-V": -58.6, "PBE0-D3(BJ)": -41.5, "r²SCAN-D4": -57.0, "LC-ωPBE-D3(BJ)": -49.4, "CCSD(T)": -50.5, "ωB97M-V in C-PCM": -57.6}, "energy_without_thermal_terms_by_ωB97M-V_kJ_per_mol": -50.9}, "other_saddles_or_held_points": {"about": "These are the structures' own B3LYP-D4 energies, with no thermal terms, above the reactants' complex. None is on the paths above.", "list": [{"between": ["the reactants' complex", "intermediate 1"], "is_a_saddle": true, "energy_kJ_per_mol": 7.2, "changing_bonds_ang": ["Ge–F 2.34", "F–H 1.17", "O–H 1.17"]}]}, "starts_in_the_search": 7903, "series": ["Ge–SiH₃, with F or SiH₃ on the centre, in which what changes is the number of SiH₃ groups on the centre", "Ge(SiH₃)–SiH₃, with H or F on the centre, in which what changes is the number of F groups on the centre", "Ge(SiH₃)–SiH₃, with OH or F on the centre, in which what changes is the number of F groups on the centre", "MF₂ with two M′H₃ groups, one of which leaves, in which what changes is the elements M and M′", "Ge(SiH₃)F₂–SiH₃ with each etchant"], "structures_ang": {"the separate cluster": ["F -0.388 0.747 -2.082", "Ge -0.264 -0.148 -0.521", "F -1.171 -1.633 -0.996", "Si -1.707 1.020 1.019", "Si 2.043 -0.828 -0.354", "H -3.036 1.134 0.375", "H -1.114 2.354 1.272", "H -1.778 0.223 2.265", "H 2.376 -1.550 -1.605", "H 2.866 0.393 -0.201", "H 2.173 -1.712 0.828"], "the reactants' complex": ["F -0.066 -1.412 -3.124", "Ge 0.374 -1.189 -1.372", "F 1.371 -2.704 -1.267", "Si -1.662 -1.644 -0.186", "Si 1.930 0.640 -1.371", "F -1.189 1.094 -1.714", "O 0.086 1.319 2.235", "O 1.216 -1.066 1.384", "O -1.357 2.425 0.285", "H -1.909 -0.581 0.811", "H -1.516 -2.955 0.493", "H -2.765 -1.703 -1.175", "H 3.278 0.098 -1.069", "H 1.537 1.626 -0.342", "H 1.918 1.255 -2.719", "H -1.276 1.660 -0.861", "H -0.445 1.124 3.022", "H 0.477 0.454 1.966", "H 2.182 -1.059 1.485", "H 0.930 -1.838 1.898", "H -0.838 1.995 1.028", "H -2.277 2.462 0.593"], "saddle 1": ["F -0.677 2.823 1.831", "Ge 0.194 1.527 0.952", "F 1.697 1.601 1.889", "Si 0.212 2.196 -1.358", "Si 2.344 -0.743 -0.280", "F -0.633 0.195 1.778", "O -0.599 -1.659 -0.726", "O -2.251 0.406 -0.781", "O -1.185 -2.631 1.627", "H 0.121 1.000 -2.208", "H -0.922 3.133 -1.504", "H 1.513 2.889 -1.480", "H 3.060 0.530 -0.661", "H 2.956 -1.706 -1.272", "H 3.064 -1.127 0.988", "H -0.554 -3.287 1.965", "H 0.405 -1.193 -0.517", "H -1.259 -0.902 -0.807", "H -0.838 -2.135 0.137", "H -2.916 0.338 -0.077", "H -0.971 -1.807 2.100", "H -2.759 0.551 -1.596"], "the products' complex": ["F 0.932 -3.225 0.743", "Ge 0.222 -1.632 0.408", "F -1.219 -2.381 -0.429", "Si -0.861 -0.207 2.004", "Si -2.754 0.212 -1.845", "F 0.912 -1.117 -1.161", "O 1.164 1.658 -1.559", "O 2.683 1.534 0.706", "O 2.099 -0.954 1.253", "H -2.316 -0.289 1.765", "H -0.481 -0.734 3.333", "H -0.323 1.150 1.773", "H -3.427 1.382 -2.464", "H -2.163 -0.631 -2.911", "H -3.747 -0.567 -1.067", "H 2.357 0.007 1.054", "H -1.683 0.703 -0.943", "H 0.297 2.067 -1.413", "H 0.983 0.698 -1.560", "H 2.338 2.124 1.395", "H 2.864 -1.503 1.013", "H 2.123 1.705 -0.093"], "intermediate 1": ["F 0.033 -0.934 1.999", "Ge 1.363 -0.955 0.743", "F 2.646 -0.833 2.111", "Si 1.807 -3.197 0.034", "Si 1.659 1.227 -0.200", "F -0.236 -1.117 -0.667", "O -1.960 2.375 -2.023", "O -2.036 0.838 1.976", "O -2.241 0.269 -0.528", "H 2.972 -3.760 0.761", "H 2.088 -3.184 -1.422", "H 0.601 -4.016 0.307", "H 2.813 1.920 0.425", "H 0.418 2.005 0.036", "H 1.889 1.085 -1.659", "H -1.391 -0.331 -0.628", "H -2.011 2.169 -2.971", "H -1.077 2.763 -1.901", "H -1.251 0.268 2.130", "H -1.732 1.744 2.146", "H -2.231 0.576 0.448", "H -2.122 1.088 -1.118"]}, "run_times": ["search by a learned potential (OrbMol-v2) plus a model of solvation, 3 runs (11 to 22 atoms): 32 to 1,238 s each on 16 vCPUs (AMD EPYC, Intel Xeon).", "convergence of saddles, with the descents to their ends, by B3LYP-D4 in C-PCM water, in PySCF, 3 runs (22 atoms): 412 to 1,415 s each on 8 vCPUs (AMD EPYC).", "relaxation of the lowest candidates by B3LYP-D4 in C-PCM water, in PySCF, 4 runs (22 atoms): 46 to 328 s each on 8 vCPUs (AMD EPYC).", "vibrations by B3LYP-D4 in C-PCM water, in PySCF, 4 runs (22 atoms): 469 to 629 s each on 16 vCPUs (AMD EPYC, Intel Xeon).", "def2-TZVPD single points in PySCF, in four functionals in SMD water, and in ωB97M-V also in C-PCM and a vacuum, 11 runs (2 to 22 atoms): 11 to 694 s each on 4 vCPUs (AMD EPYC, Intel Xeon).", "relaxation of the lowest candidates by B3LYP-D4 in C-PCM water, in PySCF, 5 runs (2 to 11 atoms): 12 to 117 s each on 4 vCPUs (AMD EPYC, Intel Xeon).", "vibrations by B3LYP-D4 in C-PCM water, in PySCF, 5 runs (2 to 11 atoms): 7 to 208 s each on 4 vCPUs (AMD EPYC, Intel Xeon).", "search by a learned potential (OrbMol-v2) plus a model of solvation, 3 runs (2 to 8 atoms): 11 to 167 s each on 4 vCPUs (AMD EPYC)."]}